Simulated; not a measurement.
{"material": "amorphous Al₂O₃", "defect": "interstitial K", "method": "These results are calculated by density functional theory, in the hybrid HSE06 unless a key names another functional. The film is modelled by 6 periodic cells, with no surface, which were chosen from 8 for a low energy and a wide gap. First the learned potential PET-MAD-S 1.6 quenched them from the melt at about 60 K/ps, with springs to keep hot anions from pairing. r²SCAN then aged each by keeping whichever of over 100 local disturbances lowered it, and r²SCAN+rVV10 relaxed it to zero stress. Plain r²SCAN then relaxed its atoms once more. Each site is a random hollow of a cell. The film only relaxes about the defect, and isn't melted or annealed with it, so an impurity that was there during growth may be bonded otherwise. The search can move the defect by a bond or more, and to another place at each charge. Our plane-wave PAW DFT code relaxed each charge at fixed volume and spin, first in r²SCAN (500 eV) from distorted starts and from the neighbouring charges' structures, and then in HSE06 (450 eV) from the best of those, at the k-point (¼, ¼, ¼), with Γ too for the band edges. Spin–orbit coupling and zero-point motion are left out. Charged cells have Kumagai and Oba's correction, and vertical levels that of Gake et al., both in our own code, with the film's dielectric constants from perturbation theory in r²SCAN, at Γ in one to three of its cells.", "known_error": "In our tests, mostly on vacancies, H and main-group guests in oxides and nitrides, a site's thermodynamic level in HSE06 moved by 0.05 eV in VASP at the same structures (root mean square), by 0.2 in a cell four times as large, and by 0.2 with 60% more starts, which moved a mean of six sites by 0.1. Most hardly moved, and a few by 1 eV or more. Those starts moved HSE06's vertical levels by 0.4 eV, and formation energies in both HSE06 and r²SCAN by 0.2, apart from two sites in Si₃N₄. Where we compared them, HSE06's gaps of such cells lay from about 1.5 eV under measured ones (SiO₂ and AlN) to about 1 over (Nb₂O₅), so whether a level near an edge is in a real film's gap isn't settled.", "check_against_measurements": "In HSE06, eleven vertical levels in amorphous oxides were 0.9 eV from measured absorption, photoemission and detrapping energies (root mean square), which misses our bar of 0.6, though an absorption also has the attraction that these leave out. The error in a change was 1.2 eV, against 2.1 for predicting none. HSE06's thermodynamic levels in two silicate glasses failed against redox potentials in melts: under 80% of pairs were in order, and changes were worse than predicting none. A melt compensates each charge and these cells don't, and the errors follow the defect's charge, by about 1 eV for each unit.", "definitions": "A level is the Fermi level at which two relaxed charges are equal in energy, whatever barrier lies between them. A vertical level keeps the atoms of its first charge, and has no attraction between electron and hole. Each method's edges are its own highest filled and lowest empty levels of the same cell with nothing added. They can be tail states, and they and the film's own traps can lie on the miscoordinated atoms that a fast quench leaves. U is the level at which a charge gains an electron less that at which it loses one. It is given only at sites where every carrier is on or beside the defect, and the spin on the K changes in both steps with no bond between anions made or broken, so its mean needn't be the difference of the mean levels. A carrier counts as spread if under about half of it lies in a sphere of 15 atoms' volume. So small a cell can't hold a shallow, hydrogen-like state. A state with no unpaired electron is spin-restricted. Each method has its own state of each charge, which is the lowest that it found, except that one with a spread carrier has to be 0.7 eV lower to count, and one with a carrier trapped elsewhere 0.5 eV. Charges that weren't tried can be lower, as the film itself can trap further carriers. A bond is any contact within 0.45 Å of the covalent radii's sum that no third atom bridges at over 80°. Formation energies have the Fermi level at the method's own valence edge, and exchange atoms with bcc K. They leave out what the glass itself gained, where undoing the defect shows a gain. If the K held all the change, its formal valence would be the charge. An atom's spin or share is that in its Voronoi cell.", "charges_tried": ["+1", "0"], "site": "3 of 6", "place_angstrom": [7.91, 8.94, 0.44], "the_host_cells_atoms_by_number_of_bonds_in_r2scan": {"Al": {"4": 24, "5": 19, "6": 1}, "O": {"2": 4, "3": 59, "4": 3}}, "structure_before_relaxing_made_from_the_r2scan_host": {"lattice_angstrom": [[10.36, -0.039, 0.271], [-0.034, 10.699, -0.003], [0.277, 0.0, 10.578]], "positions_angstrom": {"Al1": [6.64, 3.49, 2.89], "Al2": [4.87, 0.6, 7.61], "Al3": [2.27, 4.06, 1.76], "Al4": [3.29, 3.56, 9.6], "Al5": [0.26, 8.84, 6.88], "Al6": [3.86, 2.22, 3.16], "Al7": [3.17, 7.87, 3.93], "Al8": [5.97, -0.2, 2.23], "Al9": [10.06, 8.43, 10.14], "Al10": [8.07, 2.17, 9.55], "Al11": [4.71, -0.04, 4.65], "Al12": [8.14, 10.13, 8.16], "Al13": [0.46, 6.26, 5.13], "Al14": [3.46, 5.35, 4.43], "Al15": [5.37, 5.02, 0.51], "Al16": [1.55, 4.8, 7.58], "Al17": [7.13, 4.72, 5.48], "Al18": [10.1, 0.79, 10.67], "Al19": [1.89, 7.46, 0.78], "Al20": [8.29, 7.27, 4.02], "Al21": [7.85, 9.95, 4.78], "Al22": [5.95, 6.98, 3.01], "Al23": [2.87, 0.37, 9.79], "Al24": [0.23, 5.87, 2.11], "Al25": [1.54, 1.74, 7.71], "Al26": [4.91, 2.13, 0.48], "Al27": [2.73, 7.64, 8.69], "Al28": [7.89, 6.03, 0.9], "Al29": [6.01, 8.45, 6.64], "Al30": [8.56, 1.35, 2.71], "Al31": [9.77, 3.57, 4.16], "Al32": [2.48, 9.98, 6.29], "Al33": [5.62, 10.11, 9.77], "Al34": [0.95, 1.42, 2.79], "Al35": [4.57, 7.96, 0.97], "Al36": [2.71, 10.08, 2.18], "Al37": [9.54, 3.67, 7.27], "Al38": [4.51, 5.61, 7.4], "Al39": [10.14, 9.27, 2.44], "Al40": [4.81, 3.06, 5.75], "Al41": [7.15, 7.49, 9.43], "Al42": [9.93, 0.85, 5.75], "Al43": [10.46, 4.06, 10.46], "Al44": [6.22, 3.58, 8.28], "O45": [9.73, 6.1, 3.99], "O46": [8.01, 3.18, 8.09], "O47": [0.76, 10.31, 5.93], "O48": [9.71, 9.16, 8.56], "O49": [5.12, 10.07, 6.33], "O50": [7.03, 6.0, 4.34], "O51": [5.39, 2.39, 2.24], "O52": [5.5, 8.72, 2.36], "O53": [8.98, 8.91, 3.73], "O54": [2.1, 6.56, 4.51], "O55": [1.24, 0.91, 9.28], "O56": [1.8, 3.81, 10.6], "O57": [6.08, 3.57, 4.6], "O58": [1.96, 5.85, 1.54], "O59": [8.75, 4.0, 5.64], "O60": [3.99, 3.88, 0.65], "O61": [2.33, 10.07, 0.54], "O62": [8.89, 0.64, 4.27], "O63": [9.52, 5.29, 1.0], "O64": [4.83, 7.33, 7.3], "O65": [8.72, 0.54, 9.47], "O66": [9.81, 9.76, 0.74], "O67": [3.24, 9.4, 4.8], "O68": [7.5, 0.5, 1.72], "O69": [6.82, 5.84, 10.0], "O70": [4.52, 6.76, 4.11], "O71": [0.61, 4.18, 2.72], "O72": [6.48, 0.24, 8.48], "O73": [6.27, 4.9, 6.99], "O74": [6.35, -0.06, 4.04], "O75": [3.4, 4.04, 3.31], "O76": [10.36, 2.04, 7.15], "O77": [5.26, 6.37, 12.15], "O78": [8.5, 10.51, 6.46], "O79": [2.94, 0.8, 7.09], "O80": [3.82, 1.87, 9.85], "O81": [7.62, 7.09, 2.31], "O82": [2.41, 2.12, 2.14], "O83": [4.13, 1.72, 4.85], "O84": [1.13, 10.33, 2.92], "O85": [2.72, 6.01, 7.96], "O86": [10.08, 7.45, 6.29], "O87": [6.79, 4.61, 1.56], "O88": [3.88, 4.59, 5.97], "O89": [6.04, 8.53, 10.32], "O90": [5.19, 0.34, 0.63], "O91": [4.09, 0.24, 2.92], "O92": [7.08, 8.35, 5.21], "O93": [0.41, 2.14, 4.32], "O94": [2.04, 8.68, 7.39], "O95": [2.98, 8.29, 2.2], "O96": [10.09, 1.34, 1.84], "O97": [8.33, 3.04, 3.17], "O98": [6.45, 2.78, 9.97], "O99": [4.09, 10.17, 8.88], "O100": [7.21, 8.49, 7.98], "O101": [10.36, 4.52, 8.72], "O102": [8.67, 7.4, 10.3], "O103": [3.35, 7.56, -0.3], "O104": [0.7, 4.76, 6.04], "O105": [5.34, 2.32, 7.24], "O106": [2.33, 3.29, 8.04], "O107": [1.25, 7.65, 9.76], "O108": [4.68, 4.48, 8.83], "O109": [9.48, 2.62, 10.47], "O110": [10.73, 7.66, 2.03], "K111": [7.91, 8.94, 0.44]}}, "gap_in_hse06_ev": 5.53, "gap_in_r2scan_ev": 4.41, "levels": [{"charges": "+1/0", "above_valence_edge_in_hse06_ev": 5.37, "below_conduction_edge_in_hse06_ev": 0.16, "above_valence_edge_in_r2scan_ev": 4.45, "notes_on_hse06": ["Here a carrier lies mainly on the film's atoms beyond the defect's first neighbours at charge 0, in a trap that the film has anyway or that the defect made."]}], "states_in_hse06": [{"charge": "+1", "unpaired_electrons": 0, "lowest_of_the_charges_tried_at_fermi_levels": "below 5.37 eV", "formation_energy_in_r2scan_ev": -2.98, "correction_included_in_hse06_ev": 0.49, "bonds_of_the_added_K": "O at 2.50, O at 2.52, O at 2.60, O at 2.63, O at 2.70, O at 2.72, O at 2.86, O at 2.90, O at 2.98 Å", "unpaired_electrons_tried_in_either_method": [0], "starts": {"HSE06": 2, "r²SCAN": 8}, "largest_force_ev_per_angstrom": 0.01, "relaxed_positions_of_atoms_that_moved_over_0.15_angstrom": {"Al1": [6.83, 3.31, 2.81], "Al6": [3.7, 2.37, 3.27], "Al7": [3.6, 7.86, 3.77], "Al8": [5.8, 0.75, 2.39], "Al10": [7.94, 2.13, 9.76], "Al13": [0.59, 6.48, 5.0], "Al14": [3.19, 5.32, 4.53], "Al15": [5.43, 4.88, 0.44], "Al16": [1.6, 4.73, 7.27], "Al17": [7.25, 4.59, 5.42], "Al22": [5.91, 6.62, 3.08], "Al26": [4.71, 2.22, 0.46], "Al30": [8.81, 1.74, 2.96], "Al31": [10.09, 3.82, 4.44], "Al35": [4.48, 7.8, 1.07], "Al37": [9.37, 3.46, 7.46], "Al43": [10.48, 4.12, 10.31], "O46": [7.88, 2.99, 8.2], "O51": [5.17, 2.46, 2.27], "O52": [5.18, 8.31, 2.77], "O54": [2.18, 6.84, 4.38], "O57": [6.2, 3.43, 4.54], "O59": [8.9, 4.08, 5.88], "O64": [4.96, 7.24, 7.27], "O65": [8.59, 0.49, 9.75], "O68": [7.35, 1.61, 2.07], "O70": [4.54, 6.42, 4.21], "O73": [6.22, 4.67, 6.87], "O75": [3.24, 4.08, 3.33], "O77": [5.25, 6.2, 12.1], "O89": [5.98, 8.55, 10.5], "O90": [5.36, 0.49, 0.67], "O97": [8.56, 3.39, 3.46], "O98": [6.35, 2.91, 10.08], "O101": [10.4, 4.51, 8.5], "O102": [8.6, 7.54, 10.41], "O104": [1.07, 4.83, 5.56], "K111": [7.4, 9.38, 1.58]}}, {"charge": "0", "unpaired_electrons": 1, "carriers": "some trapped elsewhere in the film", "lowest_of_the_charges_tried_at_fermi_levels": "above 5.37 eV", "formation_energy_in_r2scan_ev": 1.47, "bonds_of_the_added_K": "O at 2.54, O at 2.55, O at 2.57, O at 2.64, O at 2.65, O at 2.66, O at 2.84, O at 2.99 Å", "atoms_with_most_spin": [{"atom": "Al41", "spin": 0.47, "from_the_added_atom_angstrom": 3.5, "bonds": "O at 1.83, O at 1.88, O at 1.88, O at 1.92 Å"}], "other_minima": [{"uncorrected_energy_over_this_in_hse06_ev": 0.29, "unpaired_electrons": 1}, {"uncorrected_energy_over_this_in_hse06_ev": 0.38, "unpaired_electrons": 1, "carriers": "some spread over the cell"}], "unpaired_electrons_tried_in_either_method": [1], "starts": {"HSE06": 3, "r²SCAN": 22}, "largest_force_ev_per_angstrom": 0.03, "relaxed_positions_of_atoms_that_moved_over_0.15_angstrom": {"Al1": [6.72, 3.08, 2.92], "Al6": [3.67, 2.33, 3.32], "Al7": [3.35, 7.81, 3.88], "Al8": [5.61, 0.43, 2.3], "Al10": [7.9, 2.09, 9.77], "Al16": [1.56, 4.73, 7.35], "Al17": [7.26, 4.54, 5.48], "Al22": [6.02, 6.11, 2.99], "Al26": [4.74, 2.28, 0.5], "Al28": [8.01, 6.24, 0.83], "Al30": [8.78, 1.64, 2.87], "Al31": [10.06, 3.65, 4.44], "Al34": [1.06, 1.3, 2.76], "Al36": [2.99, 9.91, 2.18], "Al37": [9.38, 3.42, 7.48], "Al39": [10.29, 9.24, 2.48], "Al40": [4.93, 3.14, 5.86], "Al41": [7.1, 7.33, 9.22], "O46": [7.88, 2.98, 8.23], "O50": [7.12, 5.91, 4.47], "O51": [5.13, 2.33, 2.3], "O52": [4.88, 9.33, 2.01], "O54": [2.16, 6.7, 4.55], "O57": [6.22, 3.35, 4.64], "O59": [8.88, 3.94, 5.87], "O64": [4.81, 7.33, 7.1], "O65": [8.62, 0.46, 9.75], "O68": [7.28, 1.45, 2.08], "O69": [7.01, 5.73, 10.26], "O70": [4.58, 6.57, 4.02], "O72": [6.52, 0.39, 8.55], "O73": [6.2, 4.65, 6.89], "O83": [4.14, 1.82, 4.99], "O84": [1.26, 10.25, 2.9], "O86": [10.12, 7.37, 6.42], "O87": [6.41, 4.57, 2.07], "O90": [5.36, 0.59, 0.52], "O91": [3.86, 0.46, 3.11], "O95": [2.84, 8.12, 2.22], "O97": [8.54, 3.27, 3.41], "O98": [6.39, 3.0, 10.16], "O100": [7.18, 8.67, 7.98], "O101": [10.37, 4.46, 8.57], "O102": [8.63, 7.59, 10.28], "O104": [0.93, 4.72, 5.68], "O105": [5.25, 2.32, 7.38], "K111": [7.46, 9.39, 1.42]}}]}